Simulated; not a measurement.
{"formula": "LaCr(PO4)2", "space_group": "P-3", "property": "effective masses", "method": {"name": "r²SCAN+U without spin–orbit coupling or phonons, as the bare bands' conductivity masses, averaged over each edge's carriers at 300 K", "program": "The DFT code and BoltzTraP2 26.3.1"}, "notes": ["A carrier's mass is the harmonic mean over directions.", "The distance to the next band is the least at one k-point, among the states within 0.1 eV of the edge.", "A density-of-states mass is that of one band with both spins which would hold as many carriers.", "The moments are held in their order, which a real crystal may have lost at 300 K. Another order, even of nearly the same energy, can halve or double a heavy mass.", "These masses can depend strongly on the U, and with the same U two codes differed by a quarter in one of our tests. Real carriers in such a crystal may hop as small polarons, which are left out.", "Coordinates of k are in the reciprocal axes of the conventional cell.", "The remaining notes are on the crystal's structure and ground state.", "In our tests on oxides, the gap in r²SCAN with a U missed measured ones by 0.5 eV on average, and was about as often too wide as too narrow.", "r²SCAN+U can choose the wrong magnetic order, or give one to a crystal that really has none."], "caution": "Some of these results are doubtful; see the notes after them.", "values": {"electron_mass_mₑ": 10, "electron_masses_by_direction_mₑ": {"in the ab plane": 13, "along c": 6.7}, "electron_density_of_states_mass_mₑ": 13, "effective_density_of_conduction_states_at_300_K_per_cm3": 1.1e+21, "conduction_bottom_at": "near k = (0.27, 0.08, 0.36)", "distance_to_the_next_conduction_band_of_its_spin_eV": 0.0, "distance_to_the_conduction_bottom_of_the_other_spin_eV": 0.31, "hole_mass_mₑ": 4.6, "hole_masses_by_direction_mₑ": {"in the ab plane": 6.8, "along c": 2.8}, "hole_density_of_states_mass_mₑ": 6.3, "effective_density_of_valence_states_at_300_K_per_cm3": 4e+20, "valence_top_at": "L", "distance_to_the_next_valence_band_of_its_spin_eV": 0.01, "distance_to_the_valence_top_of_the_other_spin_eV": 0.84}, "structure": {"cell": {"a": 4.886, "c": 6.914}, "sites": [["La", "1a", 0, 0, 0], ["Cr", "1b", 0, 0, 0.5], ["P", "2d", "1/3", "2/3", 0.2526], ["O", "2d", "1/3", "2/3", 0.0306], ["O", "6g", 0.0743, 0.3374, 0.3174]], "relaxed_in": "r²SCAN+U (U = 1 eV on Cr)", "starting_structure": "a calculated one from the Alexandria database"}, "ground_state": {"method": "r²SCAN+U", "program": "dft", "energy_above_hull_meV_per_atom": 21, "magnetic_order": "ferromagnetic", "kind_of_order_is_decided_in_this_method": false}, "notes_on_the_results": {"notes": ["The remaining notes are on the crystal's structure and ground state.", "The magnetic order is undecided, since the lowest states are too close to rank with confidence.", "The gap depends on the order: in r²SCAN+U and on the same k-points, another state, with opposed spins and no net moment, has a gap that is 0.13 eV wider."], "on_the_method": {"known_error": "We have no test on magnets or on bands as narrow as its electrons' and holes', whose masses depend strongly on the functional and the U, and whose real carriers often hop as small polarons."}}, "run_times": {"this_property": ["r²SCAN+U single point with band energies, 6 runs (12 atoms, 288 k-points, spin-polarised): from 8 s (bands at 1 k-point) to 32 s (bands at 320 k-points) on 16 vCPUs (AMD EPYC), summing to 1.9 min.", "BoltzTraP2, band interpolation and Boltzmann transport (12 atoms, 13 bands, 433 irreducible k-points): 10 s on 4 vCPUs (AMD EPYC).", "Together these used 31 vCPU-minutes."]}}